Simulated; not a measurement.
{"formula": "CaCuF5", "space_group": "P2_1/c", "property": "band gap", "method": {"name": "HSE06, without phonons or spin–orbit coupling", "program": "dft", "known_error": "In our tests on 44 magnetic insulators of 3d metals, HSE06 missed the measured gap, mostly an edge of absorption, by 0.7 eV on average, and was usually too wide."}, "notes": ["Excitations within a partly filled d shell can absorb light far below this gap.", "Coordinates of k are in the reciprocal axes of the conventional cell.", "The remaining notes are on the crystal's structure and ground state.", "r²SCAN can choose the wrong magnetic order, or give one to a crystal that really has none."], "values": {"band_gap_eV": 3.67, "gap_type": "indirect", "valence_top_at": "Γ", "conduction_bottom_at": "zone-boundary point k = (0, 0, 0.5)", "least_direct_gap_eV": 3.71, "least_direct_gap_at": "zone-boundary point k = (0, 0, 0.5)"}, "structure": {"cell": {"a": 5.369, "b": 10.007, "c": 7.449, "beta": 109.69}, "sites": [["Ca", "4e", 0.0316, 0.0203, 0.2563], ["Cu", "4e", 0.3875, 0.2457, 0.5979], ["F", "4e", 0.0968, 0.1252, 0.551], ["F", "4e", 0.1467, 0.1119, 0.0063], ["F", "4e", 0.329, 0.6423, 0.3632], ["F", "4e", 0.3616, 0.205, 0.3407], ["F", "4e", 0.3964, 0.6006, 0.8113]], "relaxed_in": "r²SCAN", "starting_structure": "a calculated one from the Materials Project"}, "ground_state": {"method": "r²SCAN", "program": "dft", "energy_above_hull_meV_per_atom": 9, "band_gap_eV": 1.52, "magnetic_order": "antiferromagnetic"}, "run_times": {"this_property": ["HSE06 single point with band energies (28 atoms, 24 k-points, bands at 5 k-points, spin-polarised): 1.8 min on 16 vCPUs (AMD EPYC)."]}}